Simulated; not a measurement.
{"formula": "La2MnC2", "space_group": "C2/m", "property": "altermagnetism and spin splitting", "method": {"name": "r²SCAN", "program": "dft", "known_error": "Its classing of a given order agreed with a second analysis for all 137 antiferromagnets in our tests, so it is as sure as the calculated order and structure."}, "notes": ["The remaining notes are on the crystal's structure and ground state.", "r²SCAN can give a metal moments that are too large, or that the real one lacks, and can choose the wrong order."], "structure": {"cell": {"a": 11.474, "b": 5.485, "c": 6.822, "beta": 121.91}, "sites": [["La", "4i", 0.0394, 0, 0.2919], ["La", "4i", 0.3141, 0, 0.8642], ["Mn", "4i", 0.3721, 0, 0.3707], ["C", "4i", 0.1935, 0, 0.1341], ["C", "4i", 0.4942, 0, 0.7058]], "relaxed_in": "r²SCAN", "starting_structure": "a calculated one from the Alexandria database"}, "values": {"is_altermagnet": false, "largest_spin_moment_within_a_sphere_μB": 1.22}, "ground_state": {"method": "r²SCAN", "program": "dft", "energy_above_hull_meV_per_atom": 95, "magnetic_order": "antiferromagnetic"}, "notes_on_the_results": {"notes": ["In the calculated order, spins are opposed in all of the Mn–Mn pairs at 2.50 Å. The real crystal's pattern can be another.", "It isn't an altermagnet, since a translation takes one spin's atoms to the other's, which makes the two spins' bands the same at every k-point. None of the orders that were searched is one."]}}